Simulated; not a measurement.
{"series": "A film of a wurtzite-type crystal (0001), 8 cation planes thick, at the polar bulk's lattice, between N-ended WN(0001) electrodes", "what_changes": "the film", "about": "These values are gathered from the members' own records, and the series may have further members that aren't given here. A pair of members is compared in the methods that have both. The methods disagree on it if two put it in opposite orders, each by more than any stated margin, and it's otherwise too close to tell if one is within that margin. Signs are counted likewise. A percentage is null where the mean size is within the margin. Agreement between methods doesn't show that they're right.", "quantities": [{"quantity": "the electron barrier at the top electrode, with the polarisation pointing towards it, with HSE06's band edges, in eV", "methods_and_checks": ["Each is a shorted, periodic stack at 0 K, relaxed in r²SCAN+rVV10 in VASP from one domain, with interfaces that the learned potential PET-MAD proposed. The other methods are single points on that structure. The electrodes are strained onto the film, by amounts and in cells that can differ between members. An alloy is one ordered arrangement. A stack with an electrode of pure Fe, Co or Ni has collinear spin, and any other has no spin, even if it's magnetic. A barrier is the distance from the Fermi level to the film's band edge, extrapolated to its outermost cations along the straight line of the electrostatic potential at its middle's atoms, whose slope is the field. In a polar (001) fluorite that line is fitted with a tail from each face, which falls to 31% a plane, so its field is the one that the middle would have without the faces' distortions. The values with HSE06's edges are r²SCAN+rVV10's, moved by HSE06's shift of the edge in the film's bulk, so for one bulk their changes are r²SCAN+rVV10's own. These ideal interfaces miss our marks against measured ones, which are rough, oxidised and full of defects. Our 52 barriers with HSE06's edges are a mean of 0.6 eV (28%) off, counting three that we couldn't calculate as wholly wrong, and their changes between electrodes 0.47 eV (94%), with 71% of signs right. In GaN the Fermi level always came out too near the valence band, by up to 1.2 eV. In our own tests, HSE06 in the whole stack differed from its edges alone by a mean of 0.15 eV, and by up to 0.7 (25%). An electrode twice as thick moved two stacks' barriers by up to 0.07 eV (3%), and Quantum ESPRESSO matched VASP's PBEsol barriers to a mean of 0.01 eV (under 1%). Faces of nearly the same energy can have very different barriers, and the search can miss a lower one. Between HfO₂, Hf₀.₅Zr₀.₅O₂ and ZrO₂ on one electrode, beyond the usual shift between those films, 30% of the barriers differed by over 0.25 eV (14% of their mean), and the worst by 2.5 eV, which can reverse the change on switching. So such a difference may come from the face that was found, and not from the film or electrode."], "members": [{"member": "AlN", "note": "Its cell has 58 Å², with an electrode strained by up to 3%. It has doubts on a distorted electrode and spin.", "HSE06's edges on r²SCAN+rVV10's line-up": 4.24}, {"member": "Al₀.₆₇Sc₀.₃₃N", "note": "Its cell has 28 Å², with an electrode strained by up to 0%. It has doubts on a distorted electrode and carriers that may spill into the film in r²SCAN+rVV10.", "HSE06's edges on r²SCAN+rVV10's line-up": 3.42}, {"member": "Al₀.₈₆B₀.₁₄N", "note": "Its cell has 56 Å², with an electrode strained by up to 6%. It has doubts on a distorted electrode.", "HSE06's edges on r²SCAN+rVV10's line-up": 4.89}, {"member": "Al₀.₈₆Sc₀.₁₄N", "note": "Its cell has 61 Å², with an electrode strained by up to 1%. It has doubts on a distorted electrode and spin.", "HSE06's edges on r²SCAN+rVV10's line-up": 3.67}, {"member": "GaN", "note": "Its cell has 26 Å², with an electrode strained by up to 3%. It has doubts on a distorted electrode.", "HSE06's edges on r²SCAN+rVV10's line-up": 2.03}, {"member": "Ga₀.₆₇Sc₀.₃₃N", "note": "Its cell has 28 Å², with an electrode strained by up to 1%. It has doubts on a distorted electrode.", "HSE06's edges on r²SCAN+rVV10's line-up": 2.83}, {"member": "ZnO", "note": "Its cell has 27 Å², with an electrode strained by up to 1%. It has doubts on a distorted electrode and carriers that may spill into the film in r²SCAN+rVV10.", "HSE06's edges on r²SCAN+rVV10's line-up": 0.88}, {"member": "Zn₀.₆₇Mg₀.₃₃O", "note": "Its cell has 27 Å², with an electrode strained by up to 1%. It has doubts on a distorted electrode and the k-mesh. ", "HSE06's edges on r²SCAN+rVV10's line-up": 2.13}]}, {"quantity": "the electron barrier at the top electrode, with the polarisation pointing towards it, in eV", "methods_and_checks": ["Each is a shorted, periodic stack at 0 K, relaxed in r²SCAN+rVV10 in VASP from one domain, with interfaces that the learned potential PET-MAD proposed. The other methods are single points on that structure. The electrodes are strained onto the film, by amounts and in cells that can differ between members. An alloy is one ordered arrangement. A stack with an electrode of pure Fe, Co or Ni has collinear spin, and any other has no spin, even if it's magnetic. A barrier is the distance from the Fermi level to the film's band edge, extrapolated to its outermost cations along the straight line of the electrostatic potential at its middle's atoms, whose slope is the field. In a polar (001) fluorite that line is fitted with a tail from each face, which falls to 31% a plane, so its field is the one that the middle would have without the faces' distortions. These ideal interfaces miss our marks against measured ones, which are rough, oxidised and full of defects. Our 52 barriers with HSE06's edges are a mean of 0.6 eV (28%) off, counting three that we couldn't calculate as wholly wrong, and their changes between electrodes 0.47 eV (94%), with 71% of signs right. In GaN the Fermi level always came out too near the valence band, by up to 1.2 eV. In our own tests, HSE06 in the whole stack differed from its edges alone by a mean of 0.15 eV, and by up to 0.7 (25%). An electrode twice as thick moved two stacks' barriers by up to 0.07 eV (3%), and Quantum ESPRESSO matched VASP's PBEsol barriers to a mean of 0.01 eV (under 1%). Faces of nearly the same energy can have very different barriers, and the search can miss a lower one. Between HfO₂, Hf₀.₅Zr₀.₅O₂ and ZrO₂ on one electrode, beyond the usual shift between those films, 30% of the barriers differed by over 0.25 eV (14% of their mean), and the worst by 2.5 eV, which can reverse the change on switching. So such a difference may come from the face that was found, and not from the film or electrode."], "members": [{"member": "AlN", "note": "Its cell has 58 Å², with an electrode strained by up to 3%. It has doubts on a distorted electrode and spin.", "r²SCAN+rVV10": 4.14, "PBEsol": 3.5, "LDA": 3.61, "RPBE": 3.6, "TASK": 5.19}, {"member": "Al₀.₆₇Sc₀.₃₃N", "note": "Its cell has 28 Å², with an electrode strained by up to 0%. It has doubts on a distorted electrode and carriers that may spill into the film in r²SCAN+rVV10.", "r²SCAN+rVV10": 3.08, "PBEsol": 2.61, "LDA": 2.57, "RPBE": 2.74, "TASK": 3.72}, {"member": "Al₀.₈₆B₀.₁₄N", "note": "Its cell has 56 Å², with an electrode strained by up to 6%. It has doubts on a distorted electrode.", "r²SCAN+rVV10": 4.77, "PBEsol": 4.1, "LDA": 4.21, "RPBE": 4.2, "TASK": 5.79}, {"member": "Al₀.₈₆Sc₀.₁₄N", "note": "Its cell has 61 Å², with an electrode strained by up to 1%. It has doubts on a distorted electrode and spin.", "r²SCAN+rVV10": 3.35, "PBEsol": 2.89, "LDA": 2.86, "RPBE": 3.01, "TASK": 3.96}, {"member": "GaN", "note": "Its cell has 26 Å², with an electrode strained by up to 3%. It has doubts on a distorted electrode.", "r²SCAN+rVV10": 1.65, "PBEsol": 1.31, "LDA": 1.37, "RPBE": 1.39}, {"member": "Ga₀.₆₇Sc₀.₃₃N", "note": "Its cell has 28 Å², with an electrode strained by up to 1%. It has doubts on a distorted electrode.", "r²SCAN+rVV10": 2.5, "PBEsol": 2.11, "LDA": 2.16, "RPBE": 2.24}, {"member": "ZnO", "note": "Its cell has 27 Å², with an electrode strained by up to 1%. It has doubts on a distorted electrode and carriers that may spill into the film in r²SCAN+rVV10.", "r²SCAN+rVV10": 0.43, "PBEsol": 0.05, "LDA": 0.09, "RPBE": 0.23}, {"member": "Zn₀.₆₇Mg₀.₃₃O", "note": "Its cell has 27 Å², with an electrode strained by up to 1%. It has doubts on a distorted electrode and the k-mesh. ", "r²SCAN+rVV10": 1.73, "PBEsol": 1.21, "LDA": 1.23, "RPBE": 1.44}], "agreement": {"margin": 0.05, "all methods": {"on_each_member's_sign": {"agree": 7, "disagree": 0, "too_close_to_tell": 1}, "on_each_pair's_order": {"agree": 27, "disagree": 1}}, "PBEsol against r²SCAN+rVV10": {"on_each_member's_sign": {"agree": 7, "disagree": 0, "too_close_to_tell": 1}, "on_each_pair's_order": {"agree": 27, "disagree": 1}, "mean_difference": -0.484, "mean_absolute_difference_as_percent_of_the_mean_size": 17.9, "mean_absolute_difference_in_changes_between_members_as_percent_of_their_mean_size": 8.3}, "LDA against r²SCAN+rVV10": {"on_each_member's_sign": {"agree": 8, "disagree": 0}, "on_each_pair's_order": {"agree": 27, "disagree": 1}, "mean_difference": -0.444, "mean_absolute_difference_as_percent_of_the_mean_size": 16.4, "mean_absolute_difference_in_changes_between_members_as_percent_of_their_mean_size": 7.1}, "RPBE against r²SCAN+rVV10": {"on_each_member's_sign": {"agree": 8, "disagree": 0}, "on_each_pair's_order": {"agree": 27, "disagree": 0, "too_close_to_tell": 1}, "mean_difference": -0.35, "mean_absolute_difference_as_percent_of_the_mean_size": 12.9, "mean_absolute_difference_in_changes_between_members_as_percent_of_their_mean_size": 8.9}, "TASK against r²SCAN+rVV10": {"on_each_member's_sign": {"agree": 4, "disagree": 0}, "on_each_pair's_order": {"agree": 6, "disagree": 0}, "mean_difference": 0.83, "mean_absolute_difference_as_percent_of_the_mean_size": 21.6, "mean_absolute_difference_in_changes_between_members_as_percent_of_their_mean_size": 29.0}}}, {"quantity": "the electron barrier at the top electrode, with the polarisation pointing away from it, with HSE06's band edges, in eV", "methods_and_checks": ["Each is a shorted, periodic stack at 0 K, relaxed in r²SCAN+rVV10 in VASP from one domain, with interfaces that the learned potential PET-MAD proposed. The other methods are single points on that structure. The electrodes are strained onto the film, by amounts and in cells that can differ between members. An alloy is one ordered arrangement. A stack with an electrode of pure Fe, Co or Ni has collinear spin, and any other has no spin, even if it's magnetic. A barrier is the distance from the Fermi level to the film's band edge, extrapolated to its outermost cations along the straight line of the electrostatic potential at its middle's atoms, whose slope is the field. In a polar (001) fluorite that line is fitted with a tail from each face, which falls to 31% a plane, so its field is the one that the middle would have without the faces' distortions. The values with HSE06's edges are r²SCAN+rVV10's, moved by HSE06's shift of the edge in the film's bulk, so for one bulk their changes are r²SCAN+rVV10's own. These ideal interfaces miss our marks against measured ones, which are rough, oxidised and full of defects. Our 52 barriers with HSE06's edges are a mean of 0.6 eV (28%) off, counting three that we couldn't calculate as wholly wrong, and their changes between electrodes 0.47 eV (94%), with 71% of signs right. In GaN the Fermi level always came out too near the valence band, by up to 1.2 eV. In our own tests, HSE06 in the whole stack differed from its edges alone by a mean of 0.15 eV, and by up to 0.7 (25%). An electrode twice as thick moved two stacks' barriers by up to 0.07 eV (3%), and Quantum ESPRESSO matched VASP's PBEsol barriers to a mean of 0.01 eV (under 1%). Faces of nearly the same energy can have very different barriers, and the search can miss a lower one. Between HfO₂, Hf₀.₅Zr₀.₅O₂ and ZrO₂ on one electrode, beyond the usual shift between those films, 30% of the barriers differed by over 0.25 eV (14% of their mean), and the worst by 2.5 eV, which can reverse the change on switching. So such a difference may come from the face that was found, and not from the film or electrode."], "members": [{"member": "AlN", "note": "Its cell has 58 Å², with an electrode strained by up to 3%. It has doubts on a distorted electrode and spin.", "HSE06's edges on r²SCAN+rVV10's line-up": 4.13}, {"member": "Al₀.₆₇Sc₀.₃₃N", "note": "Its cell has 28 Å², with an electrode strained by up to 0%. It has doubts on a distorted electrode and carriers that may spill into the film in r²SCAN+rVV10.", "HSE06's edges on r²SCAN+rVV10's line-up": 3.03}, {"member": "Al₀.₈₆B₀.₁₄N", "note": "Its cell has 56 Å², with an electrode strained by up to 6%. It has doubts on a distorted electrode.", "HSE06's edges on r²SCAN+rVV10's line-up": 4.37}, {"member": "Al₀.₈₆Sc₀.₁₄N", "note": "Its cell has 61 Å², with an electrode strained by up to 1%. It has doubts on a distorted electrode and spin.", "HSE06's edges on r²SCAN+rVV10's line-up": 3.34}, {"member": "GaN", "note": "Its cell has 26 Å², with an electrode strained by up to 3%. It has doubts on a distorted electrode.", "HSE06's edges on r²SCAN+rVV10's line-up": 1.95}, {"member": "Ga₀.₆₇Sc₀.₃₃N", "note": "Its cell has 28 Å², with an electrode strained by up to 1%. It has doubts on a distorted electrode.", "HSE06's edges on r²SCAN+rVV10's line-up": 3.3}, {"member": "ZnO", "note": "Its cell has 27 Å², with an electrode strained by up to 1%. It has doubts on a distorted electrode and carriers that may spill into the film in r²SCAN+rVV10.", "HSE06's edges on r²SCAN+rVV10's line-up": 0.54}, {"member": "Zn₀.₆₇Mg₀.₃₃O", "note": "Its cell has 27 Å², with an electrode strained by up to 1%. It has doubts on a distorted electrode and the k-mesh. ", "HSE06's edges on r²SCAN+rVV10's line-up": 2.64}]}, {"quantity": "the electron barrier at the top electrode, with the polarisation pointing away from it, in eV", "methods_and_checks": ["Each is a shorted, periodic stack at 0 K, relaxed in r²SCAN+rVV10 in VASP from one domain, with interfaces that the learned potential PET-MAD proposed. The other methods are single points on that structure. The electrodes are strained onto the film, by amounts and in cells that can differ between members. An alloy is one ordered arrangement. A stack with an electrode of pure Fe, Co or Ni has collinear spin, and any other has no spin, even if it's magnetic. A barrier is the distance from the Fermi level to the film's band edge, extrapolated to its outermost cations along the straight line of the electrostatic potential at its middle's atoms, whose slope is the field. In a polar (001) fluorite that line is fitted with a tail from each face, which falls to 31% a plane, so its field is the one that the middle would have without the faces' distortions. These ideal interfaces miss our marks against measured ones, which are rough, oxidised and full of defects. Our 52 barriers with HSE06's edges are a mean of 0.6 eV (28%) off, counting three that we couldn't calculate as wholly wrong, and their changes between electrodes 0.47 eV (94%), with 71% of signs right. In GaN the Fermi level always came out too near the valence band, by up to 1.2 eV. In our own tests, HSE06 in the whole stack differed from its edges alone by a mean of 0.15 eV, and by up to 0.7 (25%). An electrode twice as thick moved two stacks' barriers by up to 0.07 eV (3%), and Quantum ESPRESSO matched VASP's PBEsol barriers to a mean of 0.01 eV (under 1%). Faces of nearly the same energy can have very different barriers, and the search can miss a lower one. Between HfO₂, Hf₀.₅Zr₀.₅O₂ and ZrO₂ on one electrode, beyond the usual shift between those films, 30% of the barriers differed by over 0.25 eV (14% of their mean), and the worst by 2.5 eV, which can reverse the change on switching. So such a difference may come from the face that was found, and not from the film or electrode."], "members": [{"member": "AlN", "note": "Its cell has 58 Å², with an electrode strained by up to 3%. It has doubts on a distorted electrode and spin.", "r²SCAN+rVV10": 4.03, "PBEsol": 3.42, "LDA": 3.53, "RPBE": 3.52, "TASK": 5.02}, {"member": "Al₀.₆₇Sc₀.₃₃N", "note": "Its cell has 28 Å², with an electrode strained by up to 0%. It has doubts on a distorted electrode and carriers that may spill into the film in r²SCAN+rVV10.", "r²SCAN+rVV10": 2.69, "PBEsol": 2.25, "LDA": 2.22, "RPBE": 2.39, "TASK": 3.26}, {"member": "Al₀.₈₆B₀.₁₄N", "note": "Its cell has 56 Å², with an electrode strained by up to 6%. It has doubts on a distorted electrode.", "r²SCAN+rVV10": 4.25, "PBEsol": 3.65, "LDA": 3.77, "RPBE": 3.75, "TASK": 5.19}, {"member": "Al₀.₈₆Sc₀.₁₄N", "note": "Its cell has 61 Å², with an electrode strained by up to 1%. It has doubts on a distorted electrode and spin.", "r²SCAN+rVV10": 3.02, "PBEsol": 2.61, "LDA": 2.58, "RPBE": 2.73, "TASK": 3.58}, {"member": "GaN", "note": "Its cell has 26 Å², with an electrode strained by up to 3%. It has doubts on a distorted electrode.", "r²SCAN+rVV10": 1.58, "PBEsol": 1.25, "LDA": 1.31, "RPBE": 1.33}, {"member": "Ga₀.₆₇Sc₀.₃₃N", "note": "Its cell has 28 Å², with an electrode strained by up to 1%. It has doubts on a distorted electrode.", "r²SCAN+rVV10": 2.97, "PBEsol": 2.55, "LDA": 2.6, "RPBE": 2.69}, {"member": "ZnO", "note": "Its cell has 27 Å², with an electrode strained by up to 1%. It has doubts on a distorted electrode and carriers that may spill into the film in r²SCAN+rVV10.", "r²SCAN+rVV10": 0.09, "PBEsol": -0.21, "LDA": -0.17, "RPBE": -0.04}, {"member": "Zn₀.₆₇Mg₀.₃₃O", "note": "Its cell has 27 Å², with an electrode strained by up to 1%. It has doubts on a distorted electrode and the k-mesh. ", "r²SCAN+rVV10": 2.25, "PBEsol": 1.73, "LDA": 1.78, "RPBE": 1.93}], "agreement": {"margin": 0.05, "all methods": {"on_each_member's_sign": {"agree": 7, "disagree": 1}, "on_each_pair's_order": {"agree": 27, "disagree": 0, "too_close_to_tell": 1}}, "PBEsol against r²SCAN+rVV10": {"on_each_member's_sign": {"agree": 7, "disagree": 1}, "on_each_pair's_order": {"agree": 27, "disagree": 0, "too_close_to_tell": 1}, "mean_difference": -0.454, "mean_absolute_difference_as_percent_of_the_mean_size": 17.4, "mean_absolute_difference_in_changes_between_members_as_percent_of_their_mean_size": 8.8}, "LDA against r²SCAN+rVV10": {"on_each_member's_sign": {"agree": 7, "disagree": 1}, "on_each_pair's_order": {"agree": 27, "disagree": 0, "too_close_to_tell": 1}, "mean_difference": -0.408, "mean_absolute_difference_as_percent_of_the_mean_size": 15.6, "mean_absolute_difference_in_changes_between_members_as_percent_of_their_mean_size": 7.0}, "RPBE against r²SCAN+rVV10": {"on_each_member's_sign": {"agree": 7, "disagree": 0, "too_close_to_tell": 1}, "on_each_pair's_order": {"agree": 27, "disagree": 0, "too_close_to_tell": 1}, "mean_difference": -0.323, "mean_absolute_difference_as_percent_of_the_mean_size": 12.4, "mean_absolute_difference_in_changes_between_members_as_percent_of_their_mean_size": 9.2}, "TASK against r²SCAN+rVV10": {"on_each_member's_sign": {"agree": 4, "disagree": 0}, "on_each_pair's_order": {"agree": 6, "disagree": 0}, "mean_difference": 0.765, "mean_absolute_difference_as_percent_of_the_mean_size": 21.9, "mean_absolute_difference_in_changes_between_members_as_percent_of_their_mean_size": 29.2}}}, {"quantity": "the upward polarisation in the film's middle, as a share of the bulk's at the same strain, after relaxing from the upward state", "methods_and_checks": ["Each is a shorted, periodic stack at 0 K, relaxed in r²SCAN+rVV10 in VASP from one domain, with interfaces that the learned potential PET-MAD proposed. The other methods are single points on that structure. The electrodes are strained onto the film, by amounts and in cells that can differ between members. An alloy is one ordered arrangement. A stack with an electrode of pure Fe, Co or Ni has collinear spin, and any other has no spin, even if it's magnetic. The barriers' changes on switching also miss our mark. Eight are a mean of 0.7 eV (130%) from measured ones, which is worse than guessing no change. SrRuO₃'s screening length on BaTiO₃ is 2.1 and 3.4 times two measured ones. An electrode twice as thick moved two stacks' changes by 0.05 eV (14 and 10%). Faces of nearly the same energy can have very different barriers, and the search can miss a lower one. Between HfO₂, Hf₀.₅Zr₀.₅O₂ and ZrO₂ on one electrode, beyond the usual shift between those films, 30% of the barriers differed by over 0.25 eV (14% of their mean), and the worst by 2.5 eV, which can reverse the change on switching. So such a difference may come from the face that was found, and not from the film or electrode."], "members": [{"member": "AlN", "note": "Its cell has 58 Å², with an electrode strained by up to 3%. It has doubts on a distorted electrode and spin.", "r²SCAN+rVV10": 1.0}, {"member": "Al₀.₆₇Sc₀.₃₃N", "note": "Its cell has 28 Å², with an electrode strained by up to 0%. It has doubts on a distorted electrode and carriers that may spill into the film in r²SCAN+rVV10.", "r²SCAN+rVV10": 1.02}, {"member": "Al₀.₈₆B₀.₁₄N", "note": "Its cell has 56 Å², with an electrode strained by up to 6%. It has doubts on a distorted electrode.", "r²SCAN+rVV10": 1.01}, {"member": "Al₀.₈₆Sc₀.₁₄N", "note": "Its cell has 61 Å², with an electrode strained by up to 1%. It has doubts on a distorted electrode and spin.", "r²SCAN+rVV10": 1.01}, {"member": "GaN", "note": "Its cell has 26 Å², with an electrode strained by up to 3%. It has doubts on a distorted electrode.", "r²SCAN+rVV10": 1.0}, {"member": "Ga₀.₆₇Sc₀.₃₃N", "note": "Its cell has 28 Å², with an electrode strained by up to 1%. It has doubts on a distorted electrode.", "r²SCAN+rVV10": 0.98}, {"member": "ZnO", "note": "Its cell has 27 Å², with an electrode strained by up to 1%. It has doubts on a distorted electrode and carriers that may spill into the film in r²SCAN+rVV10.", "r²SCAN+rVV10": 1.01}, {"member": "Zn₀.₆₇Mg₀.₃₃O", "note": "Its cell has 27 Å², with an electrode strained by up to 1%. It has doubts on a distorted electrode and the k-mesh. ", "r²SCAN+rVV10": 0.97}]}, {"quantity": "the top electrode's electron barrier with the polarisation pointing away from it, less that with it pointing towards it, in eV", "methods_and_checks": ["Each is a shorted, periodic stack at 0 K, relaxed in r²SCAN+rVV10 in VASP from one domain, with interfaces that the learned potential PET-MAD proposed. The other methods are single points on that structure. The electrodes are strained onto the film, by amounts and in cells that can differ between members. An alloy is one ordered arrangement. A stack with an electrode of pure Fe, Co or Ni has collinear spin, and any other has no spin, even if it's magnetic. A barrier is the distance from the Fermi level to the film's band edge, extrapolated to its outermost cations along the straight line of the electrostatic potential at its middle's atoms, whose slope is the field. In a polar (001) fluorite that line is fitted with a tail from each face, which falls to 31% a plane, so its field is the one that the middle would have without the faces' distortions. A cubic electrode on a perovskite starts from one registry in both polarities, and otherwise each polarity has its own lowest interfaces. A change in their bonding can outweigh the imperfect screening, and reverse the sign. The barriers' changes on switching also miss our mark. Eight are a mean of 0.7 eV (130%) from measured ones, which is worse than guessing no change. SrRuO₃'s screening length on BaTiO₃ is 2.1 and 3.4 times two measured ones. An electrode twice as thick moved two stacks' changes by 0.05 eV (14 and 10%). Faces of nearly the same energy can have very different barriers, and the search can miss a lower one. Between HfO₂, Hf₀.₅Zr₀.₅O₂ and ZrO₂ on one electrode, beyond the usual shift between those films, 30% of the barriers differed by over 0.25 eV (14% of their mean), and the worst by 2.5 eV, which can reverse the change on switching. So such a difference may come from the face that was found, and not from the film or electrode."]}, {"quantity": "the top electrode's effective screening length, in Å", "methods_and_checks": ["Each is a shorted, periodic stack at 0 K, relaxed in r²SCAN+rVV10 in VASP from one domain, with interfaces that the learned potential PET-MAD proposed. The other methods are single points on that structure. The electrodes are strained onto the film, by amounts and in cells that can differ between members. An alloy is one ordered arrangement. A stack with an electrode of pure Fe, Co or Ni has collinear spin, and any other has no spin, even if it's magnetic. A barrier is the distance from the Fermi level to the film's band edge, extrapolated to its outermost cations along the straight line of the electrostatic potential at its middle's atoms, whose slope is the field. In a polar (001) fluorite that line is fitted with a tail from each face, which falls to 31% a plane, so its field is the one that the middle would have without the faces' distortions. The effective screening length is ε₀ times the barrier's change on switching, over the displacement field's. A cubic electrode on a perovskite starts from one registry in both polarities, and otherwise each polarity has its own lowest interfaces. A change in their bonding can outweigh the imperfect screening, and reverse the sign. The barriers' changes on switching also miss our mark. Eight are a mean of 0.7 eV (130%) from measured ones, which is worse than guessing no change. SrRuO₃'s screening length on BaTiO₃ is 2.1 and 3.4 times two measured ones. An electrode twice as thick moved two stacks' changes by 0.05 eV (14 and 10%). Faces of nearly the same energy can have very different barriers, and the search can miss a lower one. Between HfO₂, Hf₀.₅Zr₀.₅O₂ and ZrO₂ on one electrode, beyond the usual shift between those films, 30% of the barriers differed by over 0.25 eV (14% of their mean), and the worst by 2.5 eV, which can reverse the change on switching. So such a difference may come from the face that was found, and not from the film or electrode."]}, {"quantity": "the field along the polarisation, in MV/cm", "methods_and_checks": ["Each is a shorted, periodic stack at 0 K, relaxed in r²SCAN+rVV10 in VASP from one domain, with interfaces that the learned potential PET-MAD proposed. The other methods are single points on that structure. The electrodes are strained onto the film, by amounts and in cells that can differ between members. An alloy is one ordered arrangement. A stack with an electrode of pure Fe, Co or Ni has collinear spin, and any other has no spin, even if it's magnetic. A barrier is the distance from the Fermi level to the film's band edge, extrapolated to its outermost cations along the straight line of the electrostatic potential at its middle's atoms, whose slope is the field. In a polar (001) fluorite that line is fitted with a tail from each face, which falls to 31% a plane, so its field is the one that the middle would have without the faces' distortions. A cubic electrode on a perovskite starts from one registry in both polarities, and otherwise each polarity has its own lowest interfaces. A change in their bonding can outweigh the imperfect screening, and reverse the sign. The barriers' changes on switching also miss our mark. Eight are a mean of 0.7 eV (130%) from measured ones, which is worse than guessing no change. SrRuO₃'s screening length on BaTiO₃ is 2.1 and 3.4 times two measured ones. An electrode twice as thick moved two stacks' changes by 0.05 eV (14 and 10%). Faces of nearly the same energy can have very different barriers, and the search can miss a lower one. Between HfO₂, Hf₀.₅Zr₀.₅O₂ and ZrO₂ on one electrode, beyond the usual shift between those films, 30% of the barriers differed by over 0.25 eV (14% of their mean), and the worst by 2.5 eV, which can reverse the change on switching. So such a difference may come from the face that was found, and not from the film or electrode."]}, {"quantity": "the electron barrier with the polarisation pointing away from the electrode, where HSE06 was also run in the whole stack, in eV", "methods_and_checks": ["Each is a shorted, periodic stack at 0 K, relaxed in r²SCAN+rVV10 in VASP from one domain, with interfaces that the learned potential PET-MAD proposed. The other methods are single points on that structure. The electrodes are strained onto the film, by amounts and in cells that can differ between members. An alloy is one ordered arrangement. A stack with an electrode of pure Fe, Co or Ni has collinear spin, and any other has no spin, even if it's magnetic. A barrier is the distance from the Fermi level to the film's band edge, extrapolated to its outermost cations along the straight line of the electrostatic potential at its middle's atoms, whose slope is the field. In a polar (001) fluorite that line is fitted with a tail from each face, which falls to 31% a plane, so its field is the one that the middle would have without the faces' distortions. The values with HSE06's edges are r²SCAN+rVV10's, moved by HSE06's shift of the edge in the film's bulk, so for one bulk their changes are r²SCAN+rVV10's own. These ideal interfaces miss our marks against measured ones, which are rough, oxidised and full of defects. Our 52 barriers with HSE06's edges are a mean of 0.6 eV (28%) off, counting three that we couldn't calculate as wholly wrong, and their changes between electrodes 0.47 eV (94%), with 71% of signs right. In GaN the Fermi level always came out too near the valence band, by up to 1.2 eV. In our own tests, HSE06 in the whole stack differed from its edges alone by a mean of 0.15 eV, and by up to 0.7 (25%). An electrode twice as thick moved two stacks' barriers by up to 0.07 eV (3%), and Quantum ESPRESSO matched VASP's PBEsol barriers to a mean of 0.01 eV (under 1%). Faces of nearly the same energy can have very different barriers, and the search can miss a lower one. Between HfO₂, Hf₀.₅Zr₀.₅O₂ and ZrO₂ on one electrode, beyond the usual shift between those films, 30% of the barriers differed by over 0.25 eV (14% of their mean), and the worst by 2.5 eV, which can reverse the change on switching. So such a difference may come from the face that was found, and not from the film or electrode."], "members": [{"member": "Al₀.₆₇Sc₀.₃₃N", "note": "Its cell has 28 Å², with an electrode strained by up to 0%. It has doubts on a distorted electrode and carriers that may spill into the film in r²SCAN+rVV10.", "HSE06's edges on r²SCAN+rVV10's line-up": 3.03, "HSE06 in the whole stack": 3.52}, {"member": "GaN", "note": "Its cell has 26 Å², with an electrode strained by up to 3%. It has doubts on a distorted electrode.", "HSE06's edges on r²SCAN+rVV10's line-up": 1.95, "HSE06 in the whole stack": 2.24}], "agreement": {"margin": 0.05, "HSE06 in the whole stack against HSE06's edges on r²SCAN+rVV10's line-up": {"on_each_member's_sign": {"agree": 2, "disagree": 0}, "on_each_pair's_order": {"agree": 1, "disagree": 0}, "mean_difference": 0.39, "mean_absolute_difference_as_percent_of_the_mean_size": 15.7, "mean_absolute_difference_in_changes_between_members_as_percent_of_their_mean_size": 18.5}}}, {"quantity": "the electron barrier with the polarisation pointing towards the electrode, where HSE06 was also run in the whole stack, in eV", "methods_and_checks": ["Each is a shorted, periodic stack at 0 K, relaxed in r²SCAN+rVV10 in VASP from one domain, with interfaces that the learned potential PET-MAD proposed. The other methods are single points on that structure. The electrodes are strained onto the film, by amounts and in cells that can differ between members. An alloy is one ordered arrangement. A stack with an electrode of pure Fe, Co or Ni has collinear spin, and any other has no spin, even if it's magnetic. A barrier is the distance from the Fermi level to the film's band edge, extrapolated to its outermost cations along the straight line of the electrostatic potential at its middle's atoms, whose slope is the field. In a polar (001) fluorite that line is fitted with a tail from each face, which falls to 31% a plane, so its field is the one that the middle would have without the faces' distortions. The values with HSE06's edges are r²SCAN+rVV10's, moved by HSE06's shift of the edge in the film's bulk, so for one bulk their changes are r²SCAN+rVV10's own. These ideal interfaces miss our marks against measured ones, which are rough, oxidised and full of defects. Our 52 barriers with HSE06's edges are a mean of 0.6 eV (28%) off, counting three that we couldn't calculate as wholly wrong, and their changes between electrodes 0.47 eV (94%), with 71% of signs right. In GaN the Fermi level always came out too near the valence band, by up to 1.2 eV. In our own tests, HSE06 in the whole stack differed from its edges alone by a mean of 0.15 eV, and by up to 0.7 (25%). An electrode twice as thick moved two stacks' barriers by up to 0.07 eV (3%), and Quantum ESPRESSO matched VASP's PBEsol barriers to a mean of 0.01 eV (under 1%). Faces of nearly the same energy can have very different barriers, and the search can miss a lower one. Between HfO₂, Hf₀.₅Zr₀.₅O₂ and ZrO₂ on one electrode, beyond the usual shift between those films, 30% of the barriers differed by over 0.25 eV (14% of their mean), and the worst by 2.5 eV, which can reverse the change on switching. So such a difference may come from the face that was found, and not from the film or electrode."], "members": [{"member": "Al₀.₆₇Sc₀.₃₃N", "note": "Its cell has 28 Å², with an electrode strained by up to 0%. It has doubts on a distorted electrode and carriers that may spill into the film in r²SCAN+rVV10.", "HSE06's edges on r²SCAN+rVV10's line-up": 3.42, "HSE06 in the whole stack": 3.83}, {"member": "GaN", "note": "Its cell has 26 Å², with an electrode strained by up to 3%. It has doubts on a distorted electrode.", "HSE06's edges on r²SCAN+rVV10's line-up": 2.03, "HSE06 in the whole stack": 2.35}], "agreement": {"margin": 0.05, "HSE06 in the whole stack against HSE06's edges on r²SCAN+rVV10's line-up": {"on_each_member's_sign": {"agree": 2, "disagree": 0}, "on_each_pair's_order": {"agree": 1, "disagree": 0}, "mean_difference": 0.365, "mean_absolute_difference_as_percent_of_the_mean_size": 13.4, "mean_absolute_difference_in_changes_between_members_as_percent_of_their_mean_size": 6.5}}}]}